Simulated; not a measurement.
{"formula": "C2HK5N4", "space_group": "P4/ncc", "property": "effective masses", "method": {"name": "r²SCAN+rVV10 without spin–orbit coupling or phonons, as the bare bands' conductivity masses, averaged over each edge's carriers at 300 K", "program": "The DFT code and BoltzTraP2 26.3.1", "known_error": "We have no test on bands as narrow as its holes', whose masses depend strongly on the functional, and whose real carriers often hop as small polarons, while in our tests the electrons' masses of 12 semiconductors were 8% off HSE06's."}, "notes": ["A carrier's mass is the harmonic mean over directions.", "The distance to the next band is the least at one k-point, among the states within 0.1 eV of the edge.", "The remaining notes are on the crystal's structure and ground state.", "The gap in r²SCAN+rVV10 is typically 20 to 30% too narrow, by our tests."], "values": {"electron_mass_mₑ": 2.3, "electron_masses_by_direction_mₑ": {"in the ab plane": 3.3, "along c": 1.5}, "electron_density_of_states_mass_mₑ": 6.7, "effective_density_of_conduction_states_at_300_K_per_cm3": 4.4e+20, "conduction_bottom_at": "M", "distance_to_the_next_conduction_band_eV": 0.0, "hole_mass_mₑ": 5.9, "hole_masses_by_direction_mₑ": {"in the ab plane": 4.3, "along c": 23}, "hole_density_of_states_mass_mₑ": 8.6, "effective_density_of_valence_states_at_300_K_per_cm3": 6.3e+20, "valence_top_at": "Γ", "distance_to_the_next_valence_band_eV": 0.0}, "structure": {"origin_choice": 2, "cell": {"a": 8.982, "c": 10.915}, "sites": [["K", "4c", 0.25, 0.25, 0.1509], ["K", "16g", 0.0442, 0.6453, 0.1019], ["C", "8f", 0.1037, 0.8963, 0.25], ["N", "16g", 0.0551, 0.6532, 0.8478], ["H", "4c", 0.25, 0.25, 0.4023]], "relaxed_in": "r²SCAN+rVV10", "starting_structure": "a measured one from the Crystallography Open Database"}, "ground_state": {"method": "r²SCAN+rVV10", "program": "dft", "energy_above_hull_meV_per_atom": 0, "magnetic_order": "none"}, "notes_on_the_results": {"notes": ["The conduction band comes within 0.02 eV of its bottom at Γ too.", "Two bands meet at the conduction bottom, to within 5 meV.", "Two bands meet at the valence top, to within 5 meV."]}, "run_times": {"this_property": ["r²SCAN+rVV10 single point with band energies, 7 runs (48 atoms, 3×3×3 k-mesh): from 10 s (bands at 1 k-point) to 1.9 min (bands at 320 k-points) on 16 vCPUs (AMD EPYC), summing to 6.4 min.", "BoltzTraP2, band interpolation and Boltzmann transport (48 atoms, 20 bands, 488 irreducible k-points): 13 s on 4 vCPUs (AMD EPYC).", "Together these used 1.7 vCPU-hours."]}}